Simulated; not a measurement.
{"formula": "Ni14GaSi", "space_group": "P4/mmm", "property": "Bader charges", "method": {"name": "r²SCAN, with Bader's analysis of the density", "program": "our DFT code", "known_error": "In our tests on over 100 crystals, our DFT code's and VASP's mean charges of an element differed by 0.01 e in the median, and by about 0.3 e at most, in perchlorates, where our DFT code's match a calculation with all the electrons."}, "notes": ["Sites are numbered by element in the order of the structure's list, and are given only where an element's atoms differ by 0.05 e or more.", "A Bader charge is not an oxidation state: in a salt it's usually smaller, and in an alloy it also counts how the atoms share the space.", "Our own script averages the atoms' charges, and gives any maximum of the density on a bond between two like atoms of a non-metal or metalloid to those atoms.", "Electrons between the atoms, as in an electride, count as an atom's unless the density has a maximum there.", "The remaining notes are on the crystal's structure and ground state.", "r²SCAN can give a metal moments that are too large, or that the real one lacks, and can choose the wrong order."], "structure": {"cell": {"a": 4.954, "c": 6.949}, "sites": [["Ni", "1a", 0, 0, 0], ["Ni", "1c", 0.5, 0.5, 0], ["Ni", "2e", 0, 0.5, 0.5], ["Ni", "2f", 0, 0.5, 0], ["Ni", "8r", 0.2528, 0.2528, 0.2483], ["Ga", "1b", 0, 0, 0.5], ["Si", "1d", 0.5, 0.5, 0.5]], "relaxed_in": "r²SCAN", "starting_structure": "a calculated one from the Alexandria database"}, "values": {"mean_charges_e": {"Ni": -0.06, "Ga": 0.46, "Si": 0.38}, "charges_of_unlike_sites_e": {"Ni1": 0.02, "Ni2": 0.05, "Ni3": -0.14, "Ni4": -0.01, "Ni5": -0.08}, "mean_basin_volumes_Å3": {"Ni": 10.6, "Ga": 10.7, "Si": 11.1}}, "ground_state": {"method": "r²SCAN", "program": "our DFT code", "energy_above_hull_meV_per_atom": 31, "magnetic_order": "ferromagnetic"}, "run_times": {"this_property": ["Our DFT code, r²SCAN single point with Bader charges (16 atoms, 1,280 k-points, spin-polarised): 1.9 min on 16 vCPUs (AMD EPYC)."]}}